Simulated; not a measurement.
{"step": "CH2CH* → CH2* + CH*", "face": "RuAl(100)", "about": "Part of a network of reactions for the thermal atomic layer deposition of RuAl on itself. The slab was cut from the crystal at rev-vdW-DF2's lattice (a = 2.993 Å), and is 8.8 Å thick, with its lowest 57% of atoms held and Al outermost. In rev-vdW-DF2 it had the lowest surface energy of 8 endings of 5 low-index faces that aren't polar, each in its smallest cell, at chemical potentials midway between those of the film's equilibria with its two neighbouring solids. In rev-vdW-DF2's tests of this slab with Cl, CO and an adatom, a finer k-mesh than the energies' moved an energy of adsorption by up to 0.02 eV (0.9%), a wider cell (where the site was the same) by 0.02 eV (0.9%), and more held layers by 0.02 eV (1.2%), where the percentages are of those energies' mean size.", "method": "Plane-wave PAW DFT in our DFT code. rev-vdW-DF2 made the structures and vibrations, from starts that learned potentials proposed, and r²SCAN+rVV10, optB88-vdW and RPBE are single points on those structures. optB88-vdW is close kin to rev-vdW-DF2, so their agreement shows little, and RPBE has no dispersion, so it binds large fragments too weakly. A star marks what is adsorbed. Each fragment is alone in its cell on a clean face, where a film that grows is crowded and rough. Energies are electronic, with no zero-point energy unless they say so. The slab is Al48Ru36, with its lowest 48 atoms held, in a cell of 1.07 nm² by 25 Å, with a dipole correction. Its k-mesh is 2×2 shifted for structures and 3×3 for energies, which are extrapolated from a Gaussian smearing of 0.2 eV. Each energy had a search for lower electronic states. rev-vdW-DF2's also tested for a magnet, and the other methods have spin only where it found one. Wavenumbers are with the slab held still, so by the reduced mass the stretch of a bond to one of its atoms is too low, by up to about half where that atom is much the lighter. Reactants and products are each at their lowest found, and apart, from runs that aren't among those timed here. Atoms count as bonded within 1.22 times the sum of their covalent radii plus 0.1 Å, and hollows of different stacking aren't told apart.", "search": "The learned potential PET-MAD began 18 scans and 40 guesses with the bonds half made, and refined the lowest, which it also tried at 24 other places. Another learned potential climbed from 32 copies of the lowest tops. DFT tried 3 of the lowest paths, and a lower one may exist. Moves between sites and conformers are taken to be faster than the step. One calculator jumped between all these structures, which is the likely cause of any warning on its trajectory's energy.", "known_errors": ["Against 15 barriers of small molecules on Ru, Rh, Ir and NiAl, derived from measurements (three are those of functionals that match molecular beams, one of them RPBE), the mean absolute error was 0.41 eV (46% of the mean size) in rev-vdW-DF2, 0.50 (55%) in r²SCAN+rVV10, 0.35 (39%) in optB88-vdW and 0.16 (18%) in RPBE. On average rev-vdW-DF2 put the 7 from the gas 0.56 eV (77%) too low, the 5 splittings on the surface 0.29 eV (31%) too low and the 3 recombinations 0.28 eV (22%) too high. In rev-vdW-DF2, 29 differences between them of over 0.2 eV (0.87 on average) were 58% off, and 86% had the right sign. So rev-vdW-DF2 missed our pass mark (0.2 eV and 25%, with differences under 50% off and 85% right in sign). RPBE met it. Trends between faces are barely tested. No measured case had a halogen, a precursor or a large ligand, or was on Mo or a silicide.", "A random 162 steps were searched again on PET-MAD alone, about three times as hard and from another seed. In rev-vdW-DF2 its top was over 0.1 eV lower (about 14% of a typical barrier) in 24, and that much higher in 11. Only 10 of the lower ones were converged saddles that lead to the products, and those were at most 0.5 eV lower.", "As a test of the program alone, VASP made r²SCAN+rVV10 single points on the same structures for 1099 steps of smaller fragments without spin. Its barriers differed from our DFT code's by a mean 0.004 eV (0.6% of their mean size), and by at most 0.03."], "outcome": "The top is a saddle that was converged on DFT's forces, with a negative curvature along its mode. DFT relaxations from its two sides gave the structures before and after it. Those could stop at 0.05 eV/Å, so either may be a shelf and no true minimum.", "top_above_the_reactants_eV": {"rev-vdW-DF2": 1.96, "r²SCAN+rVV10": 2.04, "optB88-vdW": 1.98, "RPBE": 2.23, "range": "0.27 eV, 13% of their mean size (0.08 eV without RPBE)"}, "reaction_energy_eV": {"rev-vdW-DF2": 0.71, "r²SCAN+rVV10": 0.82, "optB88-vdW": 0.73, "RPBE": 0.85, "range": "0.14 eV, 18% of their mean size (0.11 eV without RPBE)", "signs": "agree"}, "rates": {"about": "By transition-state theory, at kT/h over the highest in free energy of the top and the two sides, with no tunnelling, diffusion or count of equivalent paths. Where two fragments meet, a constant is per site, and is to be multiplied by both coverages. The adsorbate's atoms vibrate harmonically on a rigid slab, with imaginary modes and those under 50 cm⁻¹ raised to that, which understates the entropy of what is loosely bound.", "°C": [200, 300, 400], "forward": {"rev-vdW-DF2_zero_point_change_to_the_top_eV": -0.11, "rev-vdW-DF2_prefactor_over_the_top_at_300_°C_per_s": "4.0e+11", "log10_rate_constant_per_s": {"rev-vdW-DF2": [-8.1, -4.6, -2.2], "r²SCAN+rVV10": [-8.9, -5.3, -2.8], "optB88-vdW": [-8.4, -4.8, -2.4], "RPBE": [-11.0, -7.0, -4.2], "range": [2.9, 2.4, 2.0], "range_without_RPBE": [0.8, 0.7, 0.6]}}, "backward": {"rev-vdW-DF2_zero_point_change_to_the_top_eV": 0.02, "rev-vdW-DF2_prefactor_over_the_top_at_300_°C_per_s": "4.7e+12", "log10_rate_constant_per_s": {"rev-vdW-DF2": [-0.9, 1.5, 3.1], "r²SCAN+rVV10": [-0.5, 1.8, 3.4], "optB88-vdW": [-0.9, 1.5, 3.1], "RPBE": [-2.2, 0.4, 2.2], "range": [1.7, 1.4, 1.2], "range_without_RPBE": [0.4, 0.3, 0.3]}}}, "in_rev-vdW-DF2": {"apart": {"CH2CH*": "C to 1 Al", "CH2*": "C to 2 Al", "CH*": "C to 4 Al and 1 Ru"}, "along_the_path": {"before": {"eV_against_the_top_on_the_structures_mesh": -1.67, "parting_C1–C3_Å": 1.52, "bonded": "C to 2 Al and 1 Ru; H to 1 Al; C to 1 Al"}, "top": {"eV_against_the_top_on_the_structures_mesh": 0.0, "parting_C1–C3_Å": 2.37, "bonded": "C to 2 Al and 1 Ru; C to 2 Al"}, "after": {"eV_against_the_top_on_the_structures_mesh": -1.15, "parting_C1–C3_Å": 3.63, "bonded": "C to 4 Al and 1 Ru; C to 2 Al"}}, "at_the_top": {"bonds_to_the_slab_Å": {"C1–Al(s)": [1.93, 2.03], "C1–Ru(s)": [2.39], "C3–Al(s)": [2.11, 2.12]}, "own_bonds_Å": {"C1–H2": 1.1, "C3–H4": 1.11, "C3–H5": 1.1}, "bader_charge_e": -2.31, "bader_charges_e": {"C1": -1.3, "H2": 0.01, "C3": -1.02, "H4": -0.01, "H5": 0.01}, "work_function_eV": {"clean": 3.36, "with_it": 3.61}, "d_band_centre_of_the_bonded_atoms_when_clean_eV": -1.24, "largest_move_of_a_slab_atom_Å": 0.26, "wavenumbers_cm-1": "317i 185 233 416 450 507 541 684 709 762 814 1309 2892 2970 3012", "structure_Å": "C1 0.00 0.00 1.10; H2 -0.57 0.12 2.04; C3 1.01 -2.06 1.72; H4 0.35 -2.56 2.46; H5 1.66 -1.35 2.25; Ru(s) -0.74 0.42 -1.13; Al(s) -0.32 -1.74 0.10; Al(s) 1.38 0.96 0.15; Al(s) 1.98 -3.13 0.19"}}, "run_times": ["a search for a fragment's poses with the learned potential PET-MAD (89 atoms): 167 s on 16 vCPUs (AMD EPYC).", "a search for a step's saddles with the learned potential PET-MAD (89 atoms): 1,194 s on 16 vCPUs (AMD EPYC).", "rev-vdW-DF2 search for a saddle and its ends in our DFT code, with the learned potential PET-MAD choosing the steps (89 atoms): 1,188 s on 16 vCPUs (AMD EPYC).", "rev-vdW-DF2 relaxation of a slab in our DFT code (84 atoms): 28 s on 16 vCPUs (AMD EPYC).", "rev-vdW-DF2 single point on a slab in our DFT code, with a search for lower electronic states, 3 runs (84 to 89 atoms): 19 to 278 s each on 16 vCPUs (AMD EPYC).", "r²SCAN+rVV10 single point on a slab in our DFT code, with a search for lower electronic states, 2 runs (84 to 89 atoms): 89 to 153 s each on 16 vCPUs (AMD EPYC).", "optB88-vdW single point on a slab in our DFT code, with a search for lower electronic states, 2 runs (84 to 89 atoms): 42 to 60 s each on 16 vCPUs (AMD EPYC).", "RPBE single point on a slab in our DFT code, with a search for lower electronic states, 2 runs (84 to 89 atoms): 21 to 39 s each on 16 vCPUs (AMD EPYC).", "searches for saddles and their ends with a learned potential, and not DFT (89 atoms): 18 s on one shared H100.", "rev-vdW-DF2 force constants of an adsorbate by finite differences in our DFT code (89 atoms): 467 s on 16 vCPUs (AMD EPYC)."]}